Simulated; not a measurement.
{"formula": "Tl2UPu2Se6", "space_group": "C2/m", "property": "electric field gradients and quadrupole couplings", "method": {"name": "r²SCAN+rVV10", "program": "dft", "known_error": "In our tests on 74 crystals, none a known magnet or with a U, 83 quadrupole couplings lay typically 10% from the measured ones, but small ones can be far off, and in four salts with nearly degenerate d orbitals Fe's Mössbauer splittings were mostly 1.6 to 3 times too large."}, "notes": ["The gradients are for atoms at rest. Vzz is the tensor's principal value of largest size. A site's number counts its element's sites in the structure's order.", "Spin–orbit coupling is left out, which can move the gradients at and beside Tl, U and Pu. In our tests it moved some heavy elements' by next to nothing, and Bi's in Bi₂Se₃ by over half.", "We haven't compared a gradient at Tl with measurement, so the known error doesn't cover it.", "The gradients are those of the magnetic state, whose order, uneven filling of the orbitals or slight distortion can give a site a gradient or an asymmetry that the structure's symmetry forbids. Where it makes a site's atoms differ, the largest is given.", "The remaining notes are on the crystal's structure and ground state.", "A partly filled 5f shell has several states in r²SCAN, and a calculation can end in one that is up to 0.1 eV per atom above the lowest, with another gap and another ranking of the magnetic orders.", "The ground state's moments on uranium and plutonium are the spins alone, without the orbital moments that spin–orbit coupling brings. The real moments on uranium and plutonium, and their order, may be quite different, or they may vanish.", "r²SCAN+rVV10 can choose the wrong magnetic order, or give one to a crystal that really has none."], "caution": "Some of these results are doubtful; see the notes after them.", "structure": {"cell": {"a": 7.317, "b": 12.669, "c": 7.983, "beta": 108.17}, "sites": [["Tl", "4g", 0, 0.1685, 0], ["U", "2c", 0, 0, 0.5], ["Pu", "4h", 0, 0.3325, 0.5], ["Se", "4i", 0.2536, 0, 0.2951], ["Se", "8j", 0.2324, 0.1639, 0.706]], "relaxed_in": "r²SCAN+rVV10", "starting_structure": "a calculated one from the Alexandria database"}, "values": {"sites": {"Tl": {"Vzz_1e21_V_per_m2": -5.09, "asymmetry": 0.09}, "U": {"Vzz_1e21_V_per_m2": null}, "Pu": {"Vzz_1e21_V_per_m2": null}, "Se1": {"Vzz_1e21_V_per_m2": -4.25, "asymmetry": 0.86, "Vzz_axis": "towards a neighbouring U"}, "Se2": {"Vzz_1e21_V_per_m2": 3.73, "asymmetry": 0.81, "Vzz_axis": "at 55° to its shortest bond (to U)"}}}, "ground_state": {"method": "r²SCAN+rVV10", "program": "dft", "energy_above_hull_meV_per_atom": 30, "magnetic_order": "ferromagnetic", "kind_of_order_is_decided_in_this_method": false}, "notes_on_the_results": {"notes": ["In 10²¹ V/m², Vzz comes out as +4.19 (asymmetry 0.49) at U and +14.6 (asymmetry 0.21) at Pu. That isn't given as a value, since the f shell may be partly filled, and this calculation can't be relied on for which of its orbitals are filled.", "By Löwdin's projections, Se1's p orbital along the axis of Vzz holds 1.51 electrons, and the two across it 1.49 each on average; Se2's p orbital along the axis of Vzz holds 1.47 electrons, and the two across it 1.51 each on average. These counts move charge from anions to cations, so they compare only between sites with like neighbours, and to about 0.03 electron. In our tests an imbalance of under 0.2 electron followed the gradient poorly.", "Where the asymmetry is near 1, Vzz's sign and axis say little.", "The remaining notes are on the crystal's structure and ground state.", "The magnetic order is undecided, since the runs disagree on how the lowest states rank.", "The magnetic order is in doubt, since the runs that ranked the orders may have filled the orbitals differently.", "r²SCAN puts the filled 5f levels of uranium and plutonium too high and the empty ones too low, so the real gap may be much wider than r²SCAN's. The ground state leaves out spin–orbit coupling, which may narrow or close its gap."]}, "run_times": {"this_property": ["r²SCAN+rVV10 single point with electric field gradients, 3 runs (11 atoms, 108 k-points, spin-polarised): 7.3 to 15 min each on 16 vCPUs (Intel Xeon), summing to 31 min.", "r²SCAN+rVV10 single point (11 atoms, 108 k-points, spin-polarised): 9.5 min on 16 vCPUs (Intel Xeon).", "Together these used 11 vCPU-hours."]}}